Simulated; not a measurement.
{"formula": "Hf2Fe2CoRhAl2", "space_group": "P-4m2", "property": "elastic stiffness", "method": {"name": "r²SCAN, from the stresses under strains of about 1% with the atoms relaxed, at 0 K", "program": "dft", "known_error": "In our tests of r²SCAN on semiconductors and insulators without moments, the bulk modulus was typically 6% from the measured one (167 crystals), and the shear modulus 4%, mostly too high (57). The strained cells have tetrahedra with Blöchl's correction."}, "notes": ["The constants are the independent ones, in Voigt's notation, with x along a and y in the plane of a and b.", "The first three moduli are a polycrystal's, as Hill's means of Reuss's and Voigt's bounds, and they give the sound speeds and the Debye temperature. The hydrostatic bulk modulus is a single crystal's, in the limit of zero pressure. The minimum conductivity is Cahill's estimate of what vibrations alone would carry in the same solid fully disordered, at high temperature, and isn't the crystal's.", "An elastically stable crystal can still have unstable vibrations.", "The values leave out spin–orbit coupling.", "The remaining notes are on the crystal's structure and ground state.", "r²SCAN puts the magnetic metals Cr, Fe and Co too low in energy beside many of their compounds, so one that has been made can seem unstable, most of all where that element is among its competing phases.", "In an intermetallic compound, boride, carbide or silicide of a transition metal, the gap in r²SCAN can be too wide as well as too narrow."], "values": {"bulk_modulus_GPa": 196, "shear_modulus_GPa": 126, "young_modulus_GPa": 312, "poisson_ratio": 0.23, "elastically_stable": true, "elastic_constants_GPa": {"C11": 364, "C12": 112, "C13": 112, "C33": 366, "C44": 125, "C66": 127}, "density_g_per_cm3": 10.3, "hydrostatic_bulk_modulus_GPa": 196, "bulk_modulus_bounds_GPa": [196, 196], "shear_modulus_bounds_GPa": [126, 126], "universal_anisotropy_index": 0.0, "bulk_over_shear_modulus": 1.55, "young_moduli_along_x_y_z_GPa": [311, 311, 314], "linear_compressibilities_along_x_y_z_per_TPa": [1.71, 1.71, 1.69], "longitudinal_sound_speed_km_per_s": 5.95, "transverse_sound_speed_km_per_s": 3.5, "mean_sound_speed_km_per_s": 3.88, "debye_temperature_K": 482, "minimum_lattice_thermal_conductivity_W_per_m_K": 1.3}, "structure": {"cell": {"a": 4.276, "c": 6.052}, "sites": [["Hf", "2g", 0, 0.5, 0.2427], ["Fe", "1a", 0, 0, 0], ["Fe", "1c", 0.5, 0.5, 0.5], ["Co", "1b", 0.5, 0.5, 0], ["Rh", "1d", 0, 0, 0.5], ["Al", "2g", 0, 0.5, 0.7515]], "relaxed_in": "r²SCAN", "starting_structure": "a calculated one from the Open Quantum Materials Database"}, "ground_state": {"method": "r²SCAN", "program": "dft", "energy_above_hull_meV_per_atom": 81, "magnetic_order": "none"}, "run_times": {"this_property": ["r²SCAN relaxation in a fixed cell for the elastic constants, 4 runs (8 atoms, 2,816 k-points, 4 steps): 54 s to 1.7 min each on 16 vCPUs (Intel Xeon), summing to 5.5 min."]}}